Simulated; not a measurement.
{"formula": "KYb(SO4)2", "space_group": "P-1", "property": "orbital make-up of the electronic states", "method": {"name": "r²SCAN, with Löwdin's projections of the states", "program": "our DFT code", "known_error": "In our tests on 61 crystals, our DFT code and VASP agreed within 0.05 eV on a centre and 1 point on a share nine times in ten, but another choice of orbitals often changes a share by 10 to 60% of itself, and typically moves a centre by 0.1 eV, or by 0.3 for an early metal's d and 0.7 for a metal's p."}, "notes": ["Our DFT code projects the states on free atoms' orbitals, made orthogonal by Löwdin's method, and our own script averages over energy, so counts and shares are approximate.", "A shell's centre is the mean energy of the middle 80% of its filled states, over all its element's atoms, and its marks are the means around their 10% and 90% points. Its count includes its share of the bonds, so a formally empty shell has one too.", "What a shell has below the lowest energy that is counted, as in the 2s bands of N, O and F, is left out, so its count can be short.", "Energies are from the valence-band top, and states are counted down to −12 eV, or −17 for K 3p. A shell may have gaps between its marks, so its centre is a mean and needn't be a level. Weight in a distant band can pull a mark far out, and the centre too.", "The shares of the highest filled and the lowest empty state are means over any states that are degenerate with them. Those within 0.3 eV can differ, since a flatter band nearby can outweigh that state.", "The rest of the states lies in shells that aren't named, such as most elements' outer s, or in no orbital, as between the atoms. Most metals' empty p shells aren't projected on, so their neighbours' counts and shares take in part of that weight.", "The d shell of Yb is wide enough to take in part of the neighbours' states, so its weight in the filled states can be too high.", "These states are calculated without spin–orbit coupling, which would split Yb 4f.", "The remaining notes are on the crystal's structure and ground state.", "r²SCAN binds trivalent Yb too weakly, by about 0.6 eV for each Yb atom beyond its usual error, and divalent YbCl₂ by 0.4, in our tests against measurement. It also puts Yb's filled 4f levels too high, which narrows the gap of a compound of divalent Yb or closes it.", "Beside the open 4f shell of trivalent Ce, Eu or Yb, the gap in r²SCAN usually opens at the 4f levels, and was 4 to 8 times too narrow in our tests on five oxides.", "r²SCAN can choose the wrong magnetic order, or give one to a crystal that really has none."], "caution": "The crystal's structure or ground state is in some doubt; see the notes after the results.", "structure": {"cell": {"a": 5.41, "b": 6.777, "c": 8.646, "alpha": 98.14, "beta": 93.23, "gamma": 89.09}, "sites": [["K", "2i", 0.2595, 0.3358, 0.2935], ["Yb", "2i", 0.2114, 0.1963, 0.7731], ["S", "2i", 0.2532, 0.8229, 0.4331], ["S", "2i", 0.2566, 0.7278, 0.9493], ["O", "2i", 0.039, 0.6852, 0.4266], ["O", "2i", 0.0792, 0.6883, 0.0647], ["O", "2i", 0.1744, 0.9673, 0.327], ["O", "2i", 0.1926, 0.9183, 0.894], ["O", "2i", 0.244, 0.5655, 0.8159], ["O", "2i", 0.312, 0.9187, 0.5936], ["O", "2i", 0.4735, 0.7068, 0.3762], ["O", "2i", 0.4892, 0.2625, 0.9773]], "relaxed_in": "r²SCAN", "starting_structure": "a guess, made by putting other elements into another crystal's structure, and relaxing or resizing it with learned potentials"}, "values": {"filled_shells": {"K 3p": {"electrons_per_atom": 6.0, "centre_eV": -10.92, "lower_mark_eV": -11.0, "upper_mark_eV": -10.8}, "Yb 5d": {"electrons_per_atom": 1.2, "centre_eV": -4.54, "lower_mark_eV": -8.5, "upper_mark_eV": -1.2}, "Yb 4f": {"electrons_per_atom": 13.1, "centre_eV": -1.48, "lower_mark_eV": -2.5, "upper_mark_eV": -0.5}, "S 3p": {"electrons_per_atom": 1.2, "centre_eV": -6.27, "lower_mark_eV": -6.8, "upper_mark_eV": -4.2}, "O 2p": {"electrons_per_atom": 4.9, "centre_eV": -2.9, "lower_mark_eV": -6.8, "upper_mark_eV": -0.4}}, "shares_within_0.3_eV_of_the_valence_band_top_percent": {"O 2p": 87, "Yb 4f": 12, "the rest": 1}, "shares_within_0.3_eV_of_the_conduction_band_bottom_percent": {"Yb 4f": 91, "O 2p": 9, "the rest": 1}, "shares_of_the_highest_filled_state_percent": {"O 2p": 98, "Yb 4f": 1, "the rest": 1}, "shares_of_the_lowest_empty_state_percent": {"Yb 4f": 96, "O 2p": 4, "the rest": 1}, "other_spins_edge_below_the_valence_band_top_eV": 0.03, "other_spins_edge_above_the_conduction_band_bottom_eV": 6.02, "top_and_bottom_have_opposite_spins": false}, "ground_state": {"method": "r²SCAN", "program": "our DFT code", "energy_above_hull_meV_per_atom": 0, "magnetic_order": "ferromagnetic", "kind_of_order_is_decided_in_this_method": false}, "notes_on_the_results": {"notes": ["The highest energy at which K 3p holds most of the states is −10.85 eV, and the next band begins 1.15 eV above that.", "The remaining notes are on the crystal's structure and ground state.", "The magnetic order is undecided, since the lowest states are too close to rank with confidence."]}, "run_times": {"this_property": ["Our DFT code, r²SCAN single point with density of states (24 atoms, 120 k-points, 630-point k-mesh for the density of states, spin-polarised): 7.3 min on 16 vCPUs (Intel Xeon)."]}}